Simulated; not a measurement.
{"formula": "MgTiRh2", "space_group": "Fm-3m", "property": "optical response and colour of a metal", "method": {"name": "r²SCAN", "program": "dft", "known_error": "In our tests on 21 metals, its reflectance near 633 nm missed the measured one by 4 percentage points in the median, but by 19 to 28 in copper, TiN and AuAl₂, and in an earlier test by 38 in VN."}, "notes": ["The spectrum is that of independent particles, without local fields or spin–orbit coupling. The free electrons' damping isn't calculated, but taken as 0.1 eV. The transitions between bands are smeared by 0.1 eV, and their lifetimes, which would smooth peaks and dips, are left out.", "A reflectance is a flat surface's at normal incidence, and the colour is that of its mirror reflection in daylight. They and ε are means over polarisations. The film is free-standing and has that mean ε, and the sunlight is AM1.5G. The sphere is far smaller than the wavelength, and a value for a range is a mean over photon energy. The dip is the lowest clear local minimum from 390 to 750 nm, and its place is only rough.", "The lowest plasmon is taken as the first energy at which ε₁ rises through zero with an ε₂ under 2, or under 5 if that zero is sharp. The strongest peak of energy loss can lie far higher. Over 8 eV ε₁ often grazes zero, so the plasmon can be many eV wide, and another zero could have counted. Its energy hasn't been tested against measurement."], "structure": {"cell": {"a": 6.142}, "sites": [["Mg", "4a", 0, 0, 0], ["Ti", "4b", 0.5, 0.5, 0.5], ["Rh", "8c", 0.25, 0.25, 0.25]], "relaxed_in": "r²SCAN", "starting_structure": "a calculated one from the Open Quantum Materials Database"}, "values": {"unscreened_plasma_energy_of_free_electrons_eV": 2.33, "lowest_plasmon_eV": 16.26, "interband_onset_eV": null, "reflectance_percent": {"450 nm": 52, "550 nm": 47, "633 nm": 45, "650 nm": 47}, "permittivity_at_633_nm": {"ε1": 2.2, "ε2": 14}, "dip_in_reflectance": {"wavelength_nm": 580, "reflectance_percent": 41}, "interband_ε2": {"0.5 eV": 92, "0.75 eV": 78, "1 eV": 52, "1.25 eV": 36, "1.5 eV": 25, "2 eV": 13, "3 eV": 15, "5 eV": 9.2}, "colour_CIELAB": {"L*": 74, "a*": -4, "b*": -6, "C*": 7}, "sunlight_absorbed_by_an_opaque_piece_percent": 42, "daylight_through_a_10_nm_film_percent": 26, "absorption_of_a_small_sphere_in_water_um2_per_um3": {"400 to 700 nm": 12, "700 to 1350 nm": 5.1}, "mean_interband_ε2_from_800_to_2500_nm": 55}, "ground_state": {"method": "r²SCAN", "program": "dft", "energy_above_hull_meV_per_atom": 10, "magnetic_order": "none"}, "notes_on_the_results": {"notes": ["The mean ε₁ first rises through zero at 0.18 eV, but with an ε₂ of 150 that is too damped to count as a plasmon. The lowest zero that is sharp, or has little loss, is the plasmon at 16.26 eV.", "Up to 8 eV, the mean ε₂ of the transitions between bands has local peaks of 25 at 2.5 eV and 29 at 3.6 eV. It is already over 1 at 0.3 eV, the lowest energy that is looked at, so no onset is given. A clear window, in which it stays under 1 just above the plasmon, is looked for only where the plasmon lies under 5 eV.", "Between 0.5 and 5 eV, a small sphere of it in water absorbs with its most prominent peak at 1.94 eV, where its cross-section for each volume is 13 μm² per μm³ and ε is 1.8 + 14i. By 5 eV that cross-section has risen further, to 51. The sphere's plasmon needs ε₁ near −3.5 and a small ε₂.", "The remaining notes are on the crystal's structure and ground state.", "The crystal lies 10 meV per atom above another structure of this formula, one from OQMD in space group P4/mmm."]}, "run_times": {"this_property": ["r²SCAN single point with independent-particle optics (4 atoms, 1,024 k-points, 63 bands, k·p interpolation between the k-points): 24 s on 4 vCPUs (AMD EPYC)."]}}